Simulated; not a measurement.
{"formula": "CePt2In", "space_group": "P6_3/mmc", "property": "plasma frequency and Fermi velocity", "method": {"name": "r²SCAN", "program": "The DFT code and BoltzTraP2 26.3.1", "known_error": "In our tests on 28 metals, its plasma frequencies missed the measured ones by 13% in the median and were mostly too high, most of all in the magnets Fe and FeSn, at 1.7 and 2.6 times the measured."}, "notes": ["BoltzTraP2 interpolated the bands from 914 irreducible k-points. The sums over the Fermi surface are at 300 K, without spin–orbit coupling. The plasma frequency is Drude's, unscreened. All electrons are taken to have one mean free path λ, which isn't calculated. Correlations that make electrons heavier are left out.", "These are the figures of the magnetic order that is given, and can change much with that order.", "Where Ce's 4f states lie at the Fermi level, their correlation can make the real velocity and plasma frequency far lower.", "The remaining notes are on the crystal's structure and ground state.", "r²SCAN leaves the 4f electron of trivalent Ce at the Fermi level, which can make an insulator a metal. A partly filled 4f shell has several states in r²SCAN, and a calculation can end in one that is up to 0.1 eV per atom above the lowest.", "r²SCAN can give a metal moments that are too large, or that the real one lacks, and can choose the wrong order."], "caution": "The crystal's structure or ground state is in some doubt; see the notes after the results.", "values": {"plasma_frequency_eV": 3.78, "rms_fermi_velocity_1e5_m_per_s": 3.01, "resistivity_times_mean_free_path_1e-16_ohm_m2": 14.5, "lowest_plasma_frequency_eV": 3.22, "highest_plasma_frequency_eV": 4.03, "resistivity_times_mean_free_path_along_best_axis_1e-16_ohm_m2": 13.2, "resistivity_times_mean_free_path_along_worst_axis_1e-16_ohm_m2": 18.2, "spin_polarisation_of_current_percent": -38}, "structure": {"cell": {"a": 4.606, "c": 9.248}, "sites": [["Ce", "2c", "1/3", "2/3", 0.25], ["Pt", "4f", "1/3", "2/3", 0.5873], ["In", "2a", 0, 0, 0]], "relaxed_in": "r²SCAN", "starting_structure": "a calculated one from the Alexandria database"}, "ground_state": {"method": "r²SCAN", "program": "dft", "energy_above_hull_meV_per_atom": 0, "magnetic_order": "ferromagnetic", "kind_of_order_is_decided_in_this_method": false}, "notes_on_the_results": {"notes": ["The plasma frequency is 4.03 eV in the ab plane and 3.22 along c, with a root mean square of 3.78.", "The resistivity times λ is 13.2 × 10⁻¹⁶ Ω m² in the ab plane and 18.2 along c, with a harmonic mean of 14.5.", "The mean plasma frequency is 2.11 eV for the majority spin and 3.14 eV for the minority spin, which add in squares. In these sums the two spins have 1.00 and 0.28 states per eV and atom, with root-mean-square velocities of 1.90 and 5.38 × 10⁵ m/s. With one relaxation time, the current's spin polarisation is 38%, in favour of the minority spin.", "The remaining notes are on the crystal's structure and ground state.", "The magnetic order is undecided, since the lowest states are too close to rank with confidence."]}, "run_times": {"this_property": ["r²SCAN single point with band energies, 6 runs (8 atoms, 512 k-points, spin-polarised): from 25 s (bands at 124 k-points) to 76 s (bands at 320 k-points) on 16 vCPUs (Intel Xeon), summing to 4.7 min.", "BoltzTraP2, band interpolation and Boltzmann transport, 3 runs (8 atoms, 12 bands): from 6 s (124 irreducible k-points) to 9 s (914 irreducible k-points) on 4 vCPUs (AMD EPYC), summing to 22 s.", "Together these used 77 vCPU-minutes."]}}